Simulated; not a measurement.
{"formula": "TlMnSbTe3", "space_group": "P2_1/m", "property": "relaxed structure and formation energy", "method": {"name": "r²SCAN+rVV10", "program": "our DFT code"}, "notes": ["A learned potential took the relaxation's first steps, and DFT finished it. No distortion of lower symmetry was looked for, except any that an order of spins or orbitals brings, so the crystal may be unstable against one.", "The values with spin–orbit coupling rest on a further run, with no atom moved and the spins started along c. All the others leave it out. In our tests on six compounds, our DFT code and VASP differed by 0.01 eV per atom on average in the coupling's effect on the formation energy.", "The hull is built from a list of measured and predicted phases of these elements, in the same method. Most of those were relaxed by a learned potential and then loosely by DFT, which in a few left the potential's cell as it was.", "In our tests the cohesive energies of 22 transition metals missed by 0.4 eV per atom on average, and a compound carries its elements' errors in proportion.", "Without spin–orbit coupling, which lowers free atoms of Tl, Pb, Bi and Po, the cohesive energy is too high.", "A label such as Te1 counts that element's sites, in the structure's order.", "Our list of phases has no other structure of this formula, so none was compared.", "Its gap is called direct or indirect in the zone of the magnetic cell, which is twice as large as the crystal's primitive cell and folds its bands.", "Without a U, the gap in r²SCAN+rVV10 of a compound with moments on an open d shell can be several times too narrow.", "With spin–orbit coupling a gap in r²SCAN+rVV10 is usually too narrow, so it needn't be nearer the real one than the gap without.", "r²SCAN+rVV10 can choose the wrong magnetic order, or give one to a crystal that really has none."], "caution": "Some of these results are doubtful; see the notes after them.", "structure": {"cell": {"a": 9.234, "b": 4.422, "c": 9.994, "beta": 103.56}, "sites": [["Tl", "2e", 0.1894, 0.25, 0.2313], ["Mn", "2e", 0.0766, 0.25, 0.5962], ["Sb", "2e", 0.6681, 0.25, 0.127], ["Te", "2e", 0.1055, 0.25, 0.8749], ["Te", "2e", 0.5572, 0.25, 0.8325], ["Te", "2e", 0.781, 0.25, 0.4738]], "relaxed_in": "r²SCAN+rVV10", "before_relaxation": {"source": "a calculated one from the Alexandria database", "space_group": "P2_1/m", "cell": {"a": 9.435, "b": 4.477, "c": 10.155, "beta": 104.1}, "sites": [["Tl", "2e", 0.1876, 0.25, 0.2324], ["Mn", "2e", 0.0816, 0.25, 0.6015], ["Sb", "2e", 0.6652, 0.25, 0.1318], ["Te", "2e", 0.1095, 0.25, 0.8737], ["Te", "2e", 0.5556, 0.25, 0.8361], ["Te", "2e", 0.7829, 0.25, 0.4744]]}}, "values": {"formation_energy_eV_per_atom": -0.337, "energy_above_hull_meV_per_atom": 15, "cohesive_energy_eV_per_atom": 3.02, "band_gap_eV": 0.99, "gap_is_direct": false, "least_direct_gap_eV": 1.01, "density_g_per_cm3": 6.4, "volume_Å3_per_atom": 33.06, "magnetic_order": "antiferromagnetic", "kind_of_order_is_decided_in_this_method": true, "net_moment_μB_per_formula_unit": 0.0, "formation_energy_with_spin_orbit_eV_per_atom": -0.307, "band_gap_with_spin_orbit_eV": 0.8, "dimensions_of_bonding": 3, "is_polar": false, "nearest_neighbours_Å": {"Mn–Te": 2.72, "Sb–Te": 2.88, "Tl–Te": 3.39}, "neighbours": {"Tl": "7 Te at 3.39 to 3.64 Å", "Mn": "4 Te (1 at 2.72, 1 at 2.74 and 2 at 2.75 Å) and 2 Mn at 3.05 Å [MnTe₄ tetrahedron]", "Sb": "6 Te at 2.88 to 3.38 Å [SbTe₆ octahedron, uneven bonds, angles 86 to 94°]", "Te1": "1 Mn at 2.74 Å, 2 Sb at 3.05 Å and 3 Tl (1 at 3.46 and 2 at 3.48 Å)", "Te2": "3 Sb (1 at 2.88 and 2 at 3.13 Å) and 2 Tl at 3.39 Å", "Te3": "3 Mn (1 at 2.72 and 2 at 2.75 Å), 1 Sb at 3.38 Å and 2 Tl at 3.64 Å"}, "shortest_distances_of_other_pairs_Å": {"Mn–Sb": 3.88, "Tl–Mn": 3.99}, "lowest_mixture_of_other_formulas": [{"formula": "TlSbTe2", "space_group": "R-3m", "share_of_atoms": 0.667, "formation_energy_eV_per_atom": -0.243, "structure_is_from": "the Materials Project"}, {"formula": "MnTe", "space_group": "P4/nmm", "share_of_atoms": 0.333, "formation_energy_eV_per_atom": -0.568, "structure_is_from": "our own calculations"}], "energy_above_that_mixture_meV_per_atom": 15}, "notes_on_the_results": {"notes": ["Through its 7 Te, Tl shares faces with 2 Tl, edges with 2 Tl, 3 Mn and 4 Sb, and corners with 3 Mn and 6 Sb. Through its 4 Te, Mn shares edges with 3 Tl, 2 Mn and 2 Sb, and corners with 3 Tl, 2 Mn (Mn–Te–Mn 107°) and 1 Sb. Through its 6 Te, Sb shares edges with 4 Tl, 2 Mn and 4 Sb, and corners with 6 Tl and 1 Mn.", "The formation energy is relative to hcp Tl, antiferromagnetic δ-Mn (lower in r²SCAN+rVV10 than its usual form), rhombohedral Sb and trigonal Te.", "The MnTe in the mixture lies 12 meV per atom below its usual form, which is in space group P6_3/mmc (COD 1537607).", "Its band edges weren't searched for again with spin–orbit coupling, so its gap with that may be too wide."], "on_the_method": {"known_error": "On compounds with a large volume per atom in our tests, it missed measured formation enthalpies by 0.06 eV per atom and volumes by 1.7% on average. Its competing phases and elements may have used any of our builds. Put on one zero, their energies agreed within 0.13 meV per atom in nine of ten, but about one magnetic run in fifty ended in another state."}}, "run_times": {"relaxation_and_ground_state": ["The learned potential PET-OMat, first guess at the structure, which DFT may not use (12 atoms): 12 s on 4 vCPUs (AMD EPYC).", "Our DFT code, r²SCAN+rVV10 single point (12 atoms, 30 k-points, spin-polarised): 15 s on 4 vCPUs (Intel Xeon).", "Our DFT code, r²SCAN+rVV10 single point, 12 runs (spin-polarised): from 8 s (12 atoms, 48 k-points, light settings) to 24 s (12 atoms, 128 k-points) on 16 vCPUs (Intel Xeon), summing to 2.8 min.", "Our DFT code, r²SCAN+rVV10 relaxation, 4 runs (spin-polarised): from 18 s (12 atoms, 100 k-points, 2 steps) to 62 s (24 atoms, 56 k-points, 4 steps) on 16 vCPUs (Intel Xeon), summing to 2.7 min.", "Our DFT code, r²SCAN+rVV10 single point with band energies, 5 runs (24 atoms, spin-polarised): from 38 s (15 k-points, bands at 16 k-points) to 2.1 min (56 k-points, bands at 59 k-points) on 16 vCPUs (Intel Xeon), summing to 7.0 min.", "Our DFT code, r²SCAN+rVV10+SOC single point with band energies (24 atoms, 15 k-points, bands at 16 k-points): 1.9 min on 16 vCPUs (Intel Xeon).", "Together these used 3.8 vCPU-hours."]}}